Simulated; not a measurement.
{"material": "amorphous SiO₂/largely crystalline HfO₂ with an oxide layer of 50% Gd and 50% Sc, at 3.6×10¹⁴ cations/cm²", "family": "thinner and thicker dipole layers between amorphous silica and largely crystalline hafnia", "design": {"dopant": "Gd", "codopant": "Sc", "share": 50, "cations": 4}, "added_cations_1e14_per_cm2": {"Gd": 1.81, "Sc": 1.81}, "method": "Learned potentials made this structure. NEP89 quenched the two films, and PET-MAD relaxed them, and then, with every mass set to 25 u, melted the middle of the stack at 5000 K, held it at 3200 K for 4.5 ps, cooled it to 1400 K in 9 ps and then to 100 K, and relaxed it. r²SCAN in VASP at 420 eV (PAW, Γ point, dipole correction) then relaxed it for up to 12 steps, towards 0.12 eV/Å. Atoms tagged 0 stayed where the potentials put them, and those tagged 2 moved as one body. A threshold shift is the vacuum step of a blank, which is the same stack with a layer of HfO₂, less this stack's. The learned potential is poor for open 4f shells, so it melted Y in place of Gd, and only the DFT relaxation tells the two apart. There Gd is trivalent, with its 4f electrons held in the core, so their levels are left out of the gap. Our DFT code has no PAW file of Eu, Gd or Yb with 4f in the core, so VASP calculated these cells. The undoped ones are our DFT code's. The blank's layer has as many cations as this one. What HSE06 adds to the blank is taken from a blank with eight. No cell was tested for whether bonds still join the silica to the hafnia.", "check_against_measurements": "At this dose the method failed its check. With La, Al and Y, mean shifts from the blank were 0.165 V off, where predicting no shift gives 0.166, though the three came out in the measured order. From the stack with no layer, which wasn't the check's zero, they were 0.05 V off. The measured values were interpolated or scaled from other doses, and the other elements and quantities are unchecked at this one. Measured with Gd alone, in other stacks: about −0.35 V from a cap of unknown dose, though +0.11 V without the gate's silicon overlayer (Caraveo-Frescas et al., Applied Physics Letters, 2012). Measured with Sc alone, in other stacks: −0.05 V for a whole film of its oxide, with fixed charge taken out (Adachi et al., ECS Transactions 11(4), 157, 2007).", "limits": "There is no silicon channel, gate metal or fixed charge, and the layer was put at the interface by hand. The potentials have no explicit long-range electrostatics. PET-MAD's energies favour large dipoles more than r²SCAN's do, so it probably exaggerates differences between layers. The slab's free faces can set its gap. The melt's height is fixed by an assumed volume for each oxide, which the added thickness mostly repeats.", "note": "This is one small glass. Its step scatters from glass to glass by 0.6 to 1.2 V, depending on the layer, so only the mean of many is a prediction. A state's shares are of its weight inside VASP's PAW spheres, and another division would give other shares.", "zero_of_the_shifts": "The blank only adds HfO₂ to HfO₂, which should shift nothing, yet its vacuum step lies 0.21 ± 0.05 V from that of the stack with no layer, for an unknown cause. So the zero of these shifts is unsure by about that much, and those from the blank were mostly more negative than the measured ones. This layer's mean shift is negative from the blank and positive from the stack with no layer, so the calculation doesn't show which way it moves a threshold.", "threshold_shift_of_all_cells_V": {"mean": -0.132, "standard_error": 0.083, "cells": 128, "mean_from_the_stack_with_no_layer": 0.081}, "r2SCAN": {"vacuum_step_hafnia_less_silica_eV": -2.175, "slab_gap_eV": 3.574, "highest_filled_state_shares": {"Si": 0.01, "O": 0.89, "Hf": 0.01, "Sc": 0.0, "Gd": 0.09}, "lowest_empty_state_shares": {"Si": 0.0, "O": 0.15, "Hf": 0.85, "Sc": 0.0, "Gd": 0.0}, "threshold_shift_V": 1.573, "largest_force_left_eV_per_angstrom": 0.492, "dopants": {"Gd": {"effective_coordination_number": 4.7, "oxygen_bond_angstrom": 2.261, "share_of_its_oxygens_on_Si": 0.62, "share_of_its_oxygens_on_Hf": 0.5}, "Sc": {"effective_coordination_number": 4.14, "oxygen_bond_angstrom": 2.036, "share_of_its_oxygens_on_Si": 0.29, "share_of_its_oxygens_on_Hf": 0.71}}, "Si_O_Si_bridges": 45, "oxygens_on_one_Si": 6, "O_O_bonds": 0}, "structure_from_the_learned_potentials": {"cell_angstrom": [10.5, 10.5, 28.0], "elements": "Si Si O O O O O Si O O Si O O O Si O O O Si O O Si Si O O O O Si O O O O Si O Si O Si O Si O O O O O Si O Si Si Si O O Si Si O O O O O O Si O O O O O Si O Si Si O Si O O O O Hf O Hf Hf Hf O O O O O O Hf Hf Hf O O O Hf Hf Hf O O O O O Hf O O O O Hf Hf O O Hf O Hf O O O Hf Hf O O O Hf Hf O O Hf O Hf Hf O Hf O Hf O O O O O O O O O O O O O Sc O Gd Gd O O Sc O O", "tags": "0001110101000000110010010001101100011110110111111000000001011011000101102221221221121121121221121121222211112222121212121211112221221111111122221111111111", "positions_angstrom": [[7.484, 8.54, 6.218], [7.099, 0.85, 6.207], [1.597, 6.34, 5.876], [3.976, 2.355, 12.488], [5.468, 4.558, 12.102], [8.446, 0.2, 11.486], [4.735, 9.194, 8.885], [0.656, 8.594, 12.902], [6.748, 2.186, 5.34], [0.803, 10.056, 13.694], [2.865, 2.581, 6.343], [6.34, 3.605, 7.451], [8.898, 7.745, 6.265], [1.711, 3.65, 5.906], [1.023, 4.974, 6.517], [5.766, 0.5, 7.106], [1.665, 6.311, 10.306], [8.081, 4.722, 11.983], [5.43, 6.338, 5.982], [4.28, 2.982, 5.703], [7.033, 2.485, 11.135], [6.027, 9.98, 8.357], [9.657, 0.68, 8.037], [9.847, 2.939, 11.264], [5.428, 6.012, 7.597], [2.886, 7.628, 7.833], [1.308, 4.886, 8.119], [4.885, 5.166, 10.701], [10.35, 8.799, 11.472], [9.919, 5.189, 6.326], [6.772, 0.332, 9.506], [9.556, 9.39, 18.526], [6.574, 5.019, 8.234], [10.076, 2.051, 8.831], [5.82, 3.424, 5.91], [1.811, 2.757, 10.271], [7.043, 0.865, 11.006], [0.494, 0.724, 10.98], [2.64, 7.313, 11.105], [6.456, 7.503, 5.552], [4.166, 1.497, 10.065], [9.917, 5.201, 10.13], [7.07, 8.876, 7.766], [10.212, 7.73, 13.822], [6.9, 3.666, 12.271], [6.259, 5.158, 9.805], [9.633, 4.524, 11.581], [4.328, 0.99, 11.642], [9.792, 10.117, 10.781], [3.097, 2.569, 7.942], [2.08, 8.963, 5.746], [1.762, 10.338, 6.577], [2.645, 7.499, 6.228], [8.332, 1.097, 7.227], [2.472, 10.2, 8.021], [7.482, 9.965, 5.406], [10.321, 6.966, 8.276], [2.63, 8.658, 10.215], [4.007, 6.961, 5.539], [0.582, 5.866, 9.233], [3.218, 10.462, 12.102], [2.395, 1.121, 5.822], [9.538, 10.02, 9.177], [3.898, 4.174, 9.908], [0.201, 0.15, 6.906], [9.241, 6.435, 7.155], [7.943, 5.784, 7.846], [0.31, 2.179, 10.261], [3.154, 8.936, 8.754], [0.042, 4.841, 12.836], [3.274, 2.74, 9.527], [5.884, 4.93, 5.254], [5.506, 3.987, 20.73], [5.508, 7.488, 20.723], [8.034, 0.494, 20.924], [0.423, 7.626, 18.568], [8.031, 7.492, 20.921], [4.25, 0.487, 22.307], [5.462, 0.312, 18.605], [9.499, 3.99, 22.319], [2.78, 7.484, 20.914], [8.864, 4.295, 17.952], [4.126, 6.047, 18.193], [0.259, 0.5, 20.725], [1.123, 3.724, 16.897], [1.077, 5.668, 19.021], [4.251, 3.985, 22.312], [10.119, 0.634, 15.164], [5.352, 7.546, 18.599], [5.54, 2.239, 22.687], [7.035, 0.449, 17.274], [0.255, 3.988, 20.736], [9.5, 7.49, 22.308], [7.759, 5.705, 17.0], [0.167, 3.798, 18.633], [3.1, 2.233, 22.741], [1.508, 9.277, 19.118], [6.82, 9.139, 19.123], [0.291, 9.242, 22.67], [8.868, 2.079, 15.796], [1.668, 9.238, 21.203], [0.257, 7.486, 20.725], [2.784, 0.49, 20.916], [3.101, 9.235, 22.728], [9.231, 7.151, 17.452], [0.333, 0.432, 18.662], [7.852, 2.409, 17.425], [6.726, 3.176, 13.774], [8.35, 5.745, 22.74], [9.503, 0.491, 22.31], [5.51, 0.498, 20.728], [1.664, 2.238, 21.215], [1.46, 7.325, 16.918], [5.539, 9.238, 22.674], [4.056, 1.235, 17.691], [6.916, 5.74, 21.212], [2.553, 2.139, 16.877], [8.031, 3.991, 20.933], [4.097, 6.539, 11.099], [3.101, 5.74, 22.738], [5.242, 4.2, 18.557], [6.918, 9.242, 21.211], [1.498, 2.18, 19.059], [6.657, 7.506, 16.969], [7.999, 9.074, 17.313], [6.395, 2.355, 19.034], [4.248, 7.485, 22.302], [1.663, 5.735, 21.215], [8.352, 9.241, 22.739], [2.563, 5.467, 16.65], [0.29, 5.742, 22.686], [6.916, 2.241, 21.217], [4.366, 9.169, 18.322], [9.426, 1.942, 18.616], [9.006, 9.551, 15.703], [3.868, 5.311, 15.283], [6.641, 5.725, 19.03], [6.468, 4.017, 16.929], [0.926, 0.727, 16.706], [3.063, 2.214, 15.007], [8.352, 2.24, 22.746], [5.539, 5.739, 22.679], [0.292, 2.237, 22.689], [2.78, 3.986, 20.93], [3.555, 3.772, 17.58], [10.269, 4.094, 14.632], [0.283, 2.203, 14.096], [2.012, 1.408, 13.067], [4.644, 3.62, 14.202], [5.807, 0.371, 11.912], [8.841, 5.472, 15.386], [10.36, 6.944, 15.519], [1.095, 5.468, 15.188], [2.04, 7.775, 12.532]]}, "structure_after_r2SCAN": {"cell_angstrom": [10.5, 10.5, 28.0], "elements": "Si Si O O O O O Si O O Si O O O Si O O O Si O O Si Si O O O O Si O O O O Si O Si O Si O Si O O O O O Si O Si Si Si O O Si Si O O O O O O Si O O O O O Si O Si Si O Si O O O O Hf O Hf Hf Hf O O O O O O Hf Hf Hf O O O Hf Hf Hf O O O O O Hf O O O O Hf Hf O O Hf O Hf O O O Hf Hf O O O Hf Hf O O Hf O Hf Hf O Hf O Hf O O O O O O O O O O O O O Sc O Gd Gd O O Sc O O", "tags": "0001110101000000110010010001101100011110110111111000000001011011000101102221221221121121121221121121222211112222121212121211112221221111111122221111111111", "positions_angstrom": [[7.484, 8.54, 6.218], [7.099, 0.85, 6.207], [1.597, 6.34, 5.876], [3.832, 2.264, 12.607], [5.436, 4.458, 12.136], [8.358, 0.077, 11.53], [4.735, 9.194, 8.885], [0.54, 8.36, 12.902], [6.748, 2.186, 5.34], [0.606, 9.798, 13.74], [2.865, 2.581, 6.343], [6.34, 3.605, 7.451], [8.898, 7.745, 6.265], [1.711, 3.65, 5.906], [1.023, 4.974, 6.517], [5.766, 0.5, 7.106], [1.658, 6.29, 10.295], [8.062, 4.659, 12.024], [5.43, 6.338, 5.982], [4.28, 2.982, 5.703], [7.007, 2.418, 11.2], [6.027, 9.98, 8.357], [9.657, 0.68, 8.037], [9.779, 2.858, 11.258], [5.428, 6.012, 7.597], [2.886, 7.628, 7.833], [1.308, 4.886, 8.119], [4.874, 5.095, 10.739], [10.235, 8.675, 11.486], [9.919, 5.189, 6.326], [6.732, 0.326, 9.532], [9.304, 8.846, 18.654], [6.574, 5.019, 8.234], [10.076, 2.051, 8.831], [5.82, 3.424, 5.91], [1.759, 2.705, 10.271], [6.972, 0.801, 11.054], [0.413, 0.648, 11.024], [2.642, 7.269, 11.101], [6.456, 7.503, 5.552], [4.07, 1.442, 10.141], [9.923, 5.169, 10.169], [7.07, 8.876, 7.766], [10.214, 7.37, 13.818], [6.861, 3.613, 12.315], [6.23, 5.116, 9.809], [9.606, 4.445, 11.589], [4.211, 0.926, 11.715], [9.714, 10.028, 10.804], [3.097, 2.569, 7.942], [2.08, 8.963, 5.746], [1.762, 10.338, 6.577], [2.645, 7.499, 6.228], [8.332, 1.097, 7.227], [2.472, 10.2, 8.021], [7.482, 9.965, 5.406], [10.321, 6.966, 8.276], [2.65, 8.622, 10.223], [4.007, 6.961, 5.539], [0.568, 5.846, 9.235], [3.122, 10.367, 12.172], [2.395, 1.121, 5.822], [9.507, 10.02, 9.186], [3.871, 4.11, 9.957], [0.201, 0.15, 6.906], [9.241, 6.435, 7.155], [7.943, 5.784, 7.846], [0.275, 2.108, 10.281], [3.154, 8.936, 8.754], [0.028, 4.625, 12.874], [3.229, 2.697, 9.54], [5.884, 4.93, 5.254], [5.225, 3.394, 20.826], [5.227, 6.894, 20.82], [7.753, -0.099, 21.02], [0.152, 7.061, 18.696], [7.75, 6.899, 21.017], [3.969, -0.106, 22.403], [5.194, -0.284, 18.705], [9.218, 3.397, 22.415], [2.499, 6.891, 21.01], [8.646, 3.704, 17.943], [3.893, 5.472, 18.342], [-0.022, -0.093, 20.822], [0.941, 3.194, 17.058], [0.824, 5.091, 19.12], [3.97, 3.392, 22.409], [9.9, 0.16, 15.267], [5.133, 6.964, 18.699], [5.258, 1.646, 22.783], [6.775, -0.161, 17.4], [-0.026, 3.394, 20.832], [9.219, 6.897, 22.404], [7.545, 5.161, 17.072], [-0.084, 3.212, 18.725], [2.819, 1.64, 22.838], [1.238, 8.707, 19.239], [6.582, 8.542, 19.234], [0.01, 8.649, 22.766], [8.464, 1.349, 15.881], [1.387, 8.645, 21.299], [-0.024, 6.893, 20.822], [2.503, -0.103, 21.013], [2.82, 8.642, 22.824], [8.968, 6.584, 17.622], [0.106, -0.141, 18.757], [7.598, 1.826, 17.529], [6.764, 3.099, 13.823], [8.069, 5.152, 22.837], [9.222, -0.102, 22.407], [5.229, -0.096, 20.824], [1.383, 1.644, 21.312], [1.215, 6.842, 17.076], [5.258, 8.645, 22.771], [3.786, 0.656, 17.826], [6.635, 5.147, 21.309], [2.337, 1.619, 16.975], [7.75, 3.398, 21.029], [4.087, 6.478, 11.128], [2.82, 5.147, 22.835], [5.009, 3.638, 18.652], [6.637, 8.649, 21.307], [1.237, 1.604, 19.18], [6.435, 6.946, 17.075], [7.775, 8.518, 17.424], [6.158, 1.777, 19.125], [3.967, 6.892, 22.399], [1.382, 5.142, 21.311], [8.071, 8.648, 22.835], [2.264, 4.954, 16.811], [0.009, 5.149, 22.783], [6.634, 1.648, 21.314], [4.13, 8.574, 18.449], [9.19, 1.37, 18.681], [8.971, 8.925, 15.888], [3.568, 4.852, 15.439], [6.407, 5.142, 19.132], [6.219, 3.46, 16.995], [0.692, 0.227, 16.81], [2.934, 1.783, 15.138], [8.071, 1.647, 22.843], [5.258, 5.146, 22.775], [0.01, 1.644, 22.786], [2.499, 3.393, 21.026], [3.349, 3.224, 17.672], [9.981, 3.809, 14.579], [0.021, 1.852, 14.358], [1.834, 1.24, 13.195], [4.634, 3.223, 14.46], [5.71, 0.333, 11.947], [8.57, 5.14, 15.423], [10.109, 6.652, 15.6], [0.762, 5.04, 15.41], [1.987, 7.681, 12.522]]}, "run_times": ["melt and quench of 2 cells with the learned potential PET-MAD, 64 runs (154 atoms): 2,725 to 5,747 s each on 4 vCPUs (AMD EPYC, Intel Xeon).", "r²SCAN relaxation in VASP, 128 runs (154 atoms): 889 to 4,118 s each on 16 vCPUs (AMD EPYC, Intel Xeon).", "HSE06 single point in VASP, 4 runs (154 atoms): 1,072 to 1,148 s each on 16 vCPUs (AMD EPYC, Intel Xeon)."]}